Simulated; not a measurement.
{"formula": "CdTiO3", "space_group": "R-3", "property": "band gap under pressure", "method": {"name": "r²SCAN, from cells of slightly less and more volume with the shape and atoms relaxed, at 0 K", "program": "our DFT code", "known_error": "In our tests of r²SCAN on nine mostly stiff crystals without moments, the gap's dE/d ln V was on average 1.0 eV from the measured one and its dE/dP 7 meV per GPa, though a soft crystal's error per GPa can be many times that."}, "notes": ["The remaining notes are on the crystal's structure and ground state.", "In a wide-gap oxide of Ti, V, Nb, Ta, Mo or W, the gap in r²SCAN is typically 0 to 15% below the measured edge of absorption, by our tests."], "values": {"gap_slope_with_pressure_meV_per_GPa": 18.0, "gap_slope_with_log_volume_eV": -3.01, "least_direct_gap_slope_with_log_volume_eV": -2.57, "hydrostatic_bulk_modulus_GPa": 167}, "measured": ["Measured on CdTiO3 (phase not stated): bulk modulus 214 GPa.", "Measured on CdTiO3 (perovskite, Pnma): bulk modulus 212 GPa (adiabatic aggregate value)."], "structure": {"cell": {"a": 5.247, "c": 14.866}, "sites": [["Cd", "6c", 0, 0, 0.1368], ["Ti", "6c", 0, 0, 0.3505], ["O", "18f", 0.0112, 0.3896, 0.9259]], "relaxed_in": "r²SCAN", "starting_structure": "a calculated one from the Materials Project"}, "ground_state": {"method": "r²SCAN", "program": "our DFT code", "energy_above_hull_meV_per_atom": 0, "band_gap_eV": 3.51, "magnetic_order": "none"}, "repeats": [{"of": "a calculation under pressure", "report": ["This is VASP's calculation of the response to pressure, in r²SCAN, after the crystal was relaxed again.", "Under pressure: with 2% less and more volume (steps of 0.02 in ln V), and the shape and atoms relaxed, the pressure changes by +3.35 and −3.29 GPa, which is a bulk modulus of 166 GPa.", "The r²SCAN gap changes by +58 meV when squeezed and by −62 meV when stretched, so dE/d ln V is −3.01 eV and dE/dP is 18.1 meV per GPa.", "The least direct gap changes by +50 meV when squeezed and by −53 meV when stretched, so its dE/d ln V is −2.56 eV and its dE/dP is 15.4 meV per GPa.", "To allow for noise, this repeat takes a kink 1.5 times as large as a first run would. It may leave a strained cell's shape less fully relaxed, and doesn't refine its search for the band edges."], "run_times": {"this_calculation": ["The learned potential PET-OMat, finite-difference Hessian to precondition DFT's relaxation, 4 runs (10 atoms): 8 to 11 s each on 4 vCPUs (AMD EPYC), summing to 38 s."]}}], "notes_on_the_results": {"notes": ["With 2% less and more volume (steps of 0.02 in ln V), and the shape and atoms relaxed, the pressure changes by +3.49 and −3.20 GPa, which is a bulk modulus of 167 GPa. Each 1% of volume changes a by 0.25% and c by 0.51%.", "The r²SCAN gap changes by +58 meV when squeezed and by −62 meV when stretched, so dE/d ln V is −3.01 eV and dE/dP is 18.0 meV per GPa.", "The least direct gap changes by +50 meV when squeezed and by −53 meV when stretched, so its dE/d ln V is −2.57 eV and its dE/dP is 15.3 meV per GPa."]}, "run_times": {"this_property": ["Our DFT code, r²SCAN relaxation in a fixed cell, 5 runs (10 atoms, 7×7×7 k-mesh): from 7 s (2 steps) to 11 s (4 steps) on 16 vCPUs (AMD EPYC), summing to 46 s.", "Our DFT code, r²SCAN single point with band energies, 3 runs (10 atoms, 98 k-points, bands at 54 k-points): 7 to 11 s each on 4 vCPUs (AMD EPYC), summing to 28 s.", "Together these used 14 vCPU-minutes."]}}